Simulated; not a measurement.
{"formula": "Sr8CaP6", "space_group": "R-3", "property": "refractive index and optical absorption", "method": {"name": "r²SCAN+rVV10 by independent particles, moved to HSE06's gap, without excitons, local fields, phonons or spin–orbit coupling", "program": "dft", "known_error": "In our tests on 54 crystals with direct gaps over 1.2 eV, it missed the refractive index measured below the gap by 3% on average, while Abbe numbers were about a quarter too high, and absorption near the edge was often only half the measured."}, "notes": ["The onsets share the error of HSE06's gap. In our tests on 150 semiconductors to which it gave 1 to 4 eV, HSE06 missed the measured gap by 0.3 eV on average, and was up to about 1 eV too narrow in ionic ones.", "Coordinates of k are in the reciprocal axes of the conventional cell."], "caution": "The crystal's structure or ground state is in some doubt; see the notes after the results.", "structure": {"cell": {"a": 8.812, "c": 19.887}, "sites": [["Sr", "6c", 0, 0, 0.3335], ["Sr", "18f", 0.0004, 0.3334, 0.8959], ["Ca", "3a", 0, 0, 0], ["P", "18f", 0.0004, 0.3302, 0.0717]], "relaxed_in": "r²SCAN+rVV10", "starting_structure": "a calculated one from the Alexandria database"}, "values": {"refractive_index_at_long_wavelengths": 2.68, "electronic_permittivity": 7.2, "refractive_index_at_589_nm": 3.49, "refractive_index_at_589_nm_by_polarisation": {"across c": 3.66, "along c": 3.12}, "birefringence_at_long_wavelengths": 0.076, "birefringence_at_589_nm": 0.538, "abbe_number": null, "onset_of_direct_absorption_at_1_per_μm_eV": 1.83, "onset_above_band_gap_eV": 0.6, "onset_of_direct_absorption_at_10_per_μm_eV": 2.18, "direct_absorption_at_589_nm_per_μm": 4.8, "efficiency_of_an_ideal_solar_cell_0.5_μm_thick_by_direct_absorption_percent": 15.7}, "ground_state": {"method": "r²SCAN+rVV10", "program": "dft", "energy_above_hull_meV_per_atom": 37, "magnetic_order": "none"}, "notes_on_the_results": {"notes": ["Every transition is moved up by 0.27 eV, which makes the least direct gap 1.70 eV, as in HSE06. The band gap in HSE06 is 1.23 eV, and without phonons nothing is absorbed between the two.", "The transition across r²SCAN+rVV10's least direct gap, at a point near k = (0.02, 0.01, 0.26), is forbidden or nearly so: its Kane energy 2|p|²/m is under 0.01 eV. The first transition at that point whose mean Kane energy is 1 eV or more lies 0.54 eV higher.", "Some polarisation reaches 1 per μm at 1.78 eV, and at 2.07 eV all of them do, a spread of 0.28 eV. By axis, it is first reached at 2.07 eV across c and 1.78 eV along c.", "Up to 9 eV, the mean ε₂, smoothed, has peaks of 8.9 at 3.8 eV and 7.8 at 5.2 eV.", "Light of 589 nm lies above the direct gap, so the index there is the real part of a complex one, which we haven't tested and which can change fast with the wavelength. The mean index doesn't rise from 656 nm to 486, where it is 3.18 and 3.18, so it has no Abbe number.", "Sunlight (AM1.5G) offers 38.6 mA/cm² above the band gap of 1.23 eV, of which a film 500 nm thick on a mirror, with no reflection at its front, absorbs 18.7 by direct transitions. With only the radiative loss of a perfect absorber with that gap, a film's efficiency would be 15.7%. With so indirect a gap a real film also absorbs with a phonon's help, as silicon does, and could be far more efficient.", "The remaining notes are on the crystal's structure and ground state.", "At its size, the gap in r²SCAN+rVV10 is typically 20 to 40% too narrow, by our tests, and can be under half the real one."]}, "run_times": {"this_property": ["HSE06 single point with band energies (15 atoms, 50 k-points, bands at 4 k-points): 40 s on 16 vCPUs (AMD EPYC).", "r²SCAN+rVV10 single point with independent-particle optics, 2 runs (15 atoms, 80 k-points): 22 s (1 k-point for the optics, 69 empty bands) and 6.5 min (124 empty bands) on 16 vCPUs (AMD EPYC).", "Together these used 2.0 vCPU-hours."]}}